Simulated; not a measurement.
{"material": "Pm-3m FeCo(110) on P6₃/mmc Zr₂InN(0001)", "family": "joints between two conductors", "design": {"substrate": "Zr2InN", "film": "FeCo", "fit": 1}, "method": "One abrupt interface between two stoichiometric slabs in vacuum, at 0 K, with the film strained to the substrate. Indices are on the axes of each space group's standard setting. Each crystal was relaxed beforehand in r²SCAN+rVV10 in VASP. The learned potential PET-MAD ranked its faces and endings, and with D3 chose the arrangement, and but for magnetic metals and some other magnets set the film's thinning and inner displacements and each slab's far face, which DFT holds as they are. r²SCAN+rVV10 in our DFT code (PAW, 480 eV, dipole correction) relaxed up to 6 Å on each side of the interface, and the same atoms of each slab alone, for up to three pairs of endings. The values are those of the pair with the highest work of separation less the cost of its two cuts, which is the potential's less what the bare slabs gain in DFT.", "check_against_measurements": {"summary": "The works were compared with published values for 30 pairs. The 6 pairs of solid elements, whose values rest on estimated surface energies, were 0.27 J/m² off (root mean square), but the 24 of a metal on a carbide, nitride or boride, mostly measured as liquid drops and then raised by 28% (the median by which the solid metals' calculated surface energies exceed their liquids' measured surface tensions), were 1.3 J/m² too high on average, and their differences hardly beat predicting none (1.15 against 1.26 J/m²). The work functions of 41 faces, nearly all of elements, were 0.31 eV off, and 0.11 eV too low on average. Works between other compounds, and the distance, are unchecked. About a fifth of the library was added after this comparison: most of its magnets, ordered alloys and semimetals, every crystal of over 24 atoms, and those with Pr, Nd or a noble gas.", "properties": {"work of separation": {"bar": "missed, with an error in a change of 1.18 J/m², against a bar of 0.45 and 1.44 for predicting no change", "least_change_taken_as_resolved": "1.45 J/m²"}, "contact potential": {"bar": "missed, with an error in a change of 0.41 eV, against a bar of 0.30 and 0.82 for predicting no change", "least_change_taken_as_resolved": "0.45 eV"}}}, "warnings": ["Nothing tests how far the two crystals would react in time, or whether this interface could be grown. Other faces, endings or oxygen contents can give very different values."], "substrate": {"formula": "Zr2InN", "space_group": "P6_3/mmc", "lattice_lengths_A": [3.285, 3.285, 14.876], "face": "(0001)", "cells_in_the_ending": 1, "outer_planes_before_relaxing": "Zr, N at 1.3 Å, Zr at 2.5 Å", "on_the_relaxed_bare_face": "each element's outermost atom lies at a depth of 0.0 Å for Zr, 1.2 Å for N and 4.9 Å for In", "bare_work_function_eV": 4.58}, "film": {"formula": "FeCo", "space_group": "Pm-3m", "lattice_lengths_A": [2.828, 2.828, 2.828], "face": "(110)", "cells_in_the_ending": 1, "outer_planes_before_relaxing": "FeCo, FeCo at 2.0 Å", "on_the_relaxed_bare_face": "each element's outermost atom lies at a depth of 0.0 Å for Fe and 0.1 Å for Co", "note": "The lattice lengths are the unstrained crystal's, and the bare levels the strained film's.", "bare_work_function_eV": 4.98}, "fit": "4 cells of FeCo(110) on 5 of Zr₂InN(0001), with [001] along [1-100], in 46.7 Å² and 88 atoms; the film is strained by +2.7% and +0.6% in the plane and −1.8% along its normal", "values": {"work_of_separation_J_per_m2": 4.55, "shortest_distance_across_A": 2.51, "contact_potential_eV": 0.41}, "standard_errors": {}, "definitions": {"work_of_separation_J_per_m2": "The energy to part the interface into two relaxed slabs, with the film still strained.", "shortest_distance_across_A": "The shortest distance between an atom of the substrate and one of the film.", "contact_potential_eV": "The film's work function less the substrate's, on the bare faces that join."}, "search": ["the learned potential PET-MAD, with D3's dispersion, relaxed 32 placings of 2 pairs of endings, and has a work of separation of 4.79 J/m² for this one", "Zr₂InN ends, before relaxing and in one cell of its face, in Zr, N at 1.3 Å, Zr at 2.5 Å", "FeCo ends, before relaxing and in one cell of its face, in FeCo, FeCo at 2.0 Å", "the potential has no spin, and was given Cr in place of Fe and Ni in place of Co", "in the search, ferromagnetic FeCo kept its bulk's structure throughout"], "other_endings": ["in the same DFT with Zr₂InN ending in In, Zr at 2.5 Å, which ranks 1.41 J/m² behind: contact potential +0.94 eV and work of separation 3.15 J/m², with a bare work function of 4.05 eV for Zr₂InN and Co–In nearest across (its joined cell's furthest atom, of Co, moved 0.14 Å)"], "bonding": "shortest distance across 2.51 Å (Co–Zr, the film's atom first); contacts within 1.17 times their covalent radii and 0.7 Å of both atoms' shortest: Co–Zr 12.8 per nm² at 2.51–3.30 Å, Fe–Zr 19.3 per nm² at 2.71–3.14 Å", "structure": {"cell_A": [[0.0, 5.69, 0.0], [-8.213, -2.845, 0.0], [0.0, 0.0, 38.4]], "symbols": "In Zr N Zr In Zr N Zr In Zr N Zr In Zr N Zr In Zr N Zr In Zr N Zr In Zr N Zr In Zr N Zr In Zr N Zr In Zr N Zr Fe Co Fe Co Fe Co Fe Co Fe Co Fe Co Fe Co Fe Co Fe Co Fe Co Fe Co Fe Co Fe Co Fe Co Fe Co Fe Co Fe Co Fe Co Fe Co Fe Co Fe Co Fe Co Fe Co Fe Co", "substrate_atoms": 40, "positions_from_the_learned_potential_A": [[-6.58, 1.89, 6.91], [-4.93, 0.95, 9.41], [-6.57, -0.0, 10.63], [-6.57, 1.9, 11.9], [-4.93, 0.95, 14.37], [-6.56, 1.89, 16.82], [-6.57, -0.01, 18.05], [-4.95, 0.9, 19.36], [-3.29, 1.89, 6.91], [-1.65, 0.95, 9.41], [-3.29, -0.0, 10.63], [-3.29, 1.9, 11.9], [-1.64, 0.95, 14.37], [-3.28, 1.89, 16.83], [-3.28, -0.0, 18.06], [-1.62, 0.89, 19.36], [-4.93, -0.96, 6.91], [-3.29, 3.79, 9.41], [-4.93, 2.84, 10.63], [-4.93, -0.95, 11.9], [-3.29, 3.79, 14.37], [-4.92, -0.95, 16.81], [-4.92, 2.83, 18.04], [-3.26, 3.8, 19.31], [-0.0, 1.89, 6.91], [-6.57, -1.9, 9.41], [-0.0, 5.69, 10.63], [-0.0, 1.9, 11.9], [-6.57, -1.9, 14.37], [-8.2, -0.95, 16.82], [-8.2, 2.84, 18.05], [-6.51, -1.91, 19.34], [-1.65, 4.73, 6.91], [-0.0, 3.79, 9.41], [-1.64, 2.84, 10.63], [-1.64, 4.74, 11.9], [-0.0, 3.79, 14.37], [-1.63, 4.75, 16.8], [-1.63, 2.83, 18.03], [-0.05, 3.8, 19.33], [-3.43, -0.73, 31.49], [-5.48, 3.53, 31.49], [-5.48, -0.73, 29.53], [-3.43, 3.53, 29.53], [-3.43, -0.73, 27.56], [-5.48, 3.53, 27.56], [-5.48, -0.73, 25.6], [-3.43, 3.53, 25.6], [-3.43, -0.73, 23.64], [-5.48, 3.53, 23.64], [-5.48, -0.73, 21.67], [-3.43, 3.53, 21.67], [-7.53, 2.11, 31.49], [-1.37, 3.53, 31.49], [-1.37, 4.96, 29.53], [-7.53, 0.69, 29.53], [-7.53, 2.11, 27.56], [-1.37, 3.53, 27.56], [-1.37, 4.96, 25.6], [-7.53, 0.69, 25.6], [-7.53, 2.11, 23.64], [-1.37, 3.53, 23.64], [-1.37, 4.96, 21.67], [-7.53, 0.69, 21.67], [-3.43, 2.11, 31.49], [-5.48, 0.69, 31.49], [-5.48, 2.11, 29.53], [-3.43, 0.69, 29.53], [-3.43, 2.11, 27.56], [-5.48, 0.69, 27.56], [-5.48, 2.11, 25.6], [-3.43, 0.69, 25.6], [-3.43, 2.11, 23.64], [-5.48, 0.69, 23.64], [-5.48, 2.11, 21.67], [-3.43, 0.69, 21.67], [-7.53, -0.73, 31.49], [-1.37, 0.69, 31.49], [-1.37, 2.11, 29.53], [-7.53, -2.16, 29.53], [-7.53, -0.73, 27.56], [-1.37, 0.69, 27.56], [-1.37, 2.11, 25.6], [-7.53, -2.16, 25.6], [-7.53, -0.73, 23.64], [-1.37, 0.69, 23.64], [-1.37, 2.11, 21.67], [-7.53, -2.16, 21.67]], "relaxed_positions_A": [[-6.58, 1.89, 6.91], [-4.93, 0.95, 9.41], [-6.57, -0.0, 10.63], [-6.57, 1.9, 11.9], [-4.93, 0.95, 14.37], [-6.58, 1.89, 16.83], [-6.59, -0.01, 18.06], [-4.96, 0.92, 19.32], [-3.29, 1.89, 6.91], [-1.65, 0.95, 9.41], [-3.29, -0.0, 10.63], [-3.29, 1.9, 11.9], [-1.64, 0.95, 14.37], [-3.29, 1.89, 16.85], [-3.29, -0.0, 18.07], [-1.63, 0.91, 19.31], [-4.93, -0.96, 6.91], [-3.29, 3.79, 9.41], [-4.93, 2.84, 10.63], [-4.93, -0.95, 11.9], [-3.29, 3.79, 14.37], [-4.93, -0.96, 16.84], [-4.92, 2.83, 18.07], [-3.28, 3.81, 19.38], [-0.0, 1.89, 6.91], [-6.57, -1.9, 9.41], [-0.0, 5.69, 10.63], [0.0, 1.9, 11.9], [-6.57, -1.9, 14.37], [-8.22, -0.96, 16.84], [-8.2, 2.84, 18.06], [-6.55, -1.89, 19.34], [-1.65, 4.73, 6.91], [-0.0, 3.79, 9.41], [-1.64, 2.84, 10.63], [-1.64, 4.74, 11.9], [0.0, 3.79, 14.37], [-1.65, 4.73, 16.84], [-1.65, 2.84, 18.07], [-0.02, 3.81, 19.34], [-3.43, -0.72, 31.57], [-5.49, 3.55, 31.57], [-5.49, -0.72, 29.61], [-3.43, 3.55, 29.61], [-3.43, -0.72, 27.64], [-5.49, 3.55, 27.64], [-5.49, -0.72, 25.66], [-3.43, 3.55, 25.66], [-3.43, -0.69, 23.68], [-5.49, 3.56, 23.7], [-5.43, -0.73, 21.65], [-3.45, 3.54, 21.87], [-7.54, 2.13, 31.57], [-1.38, 3.55, 31.57], [-1.38, 4.97, 29.61], [-7.54, 0.71, 29.61], [-7.54, 2.13, 27.64], [-1.38, 3.55, 27.64], [-1.38, 4.98, 25.66], [-7.54, 0.71, 25.66], [-7.54, 2.13, 23.67], [-1.37, 3.56, 23.7], [-1.41, 4.94, 21.64], [-7.47, 0.69, 21.76], [-3.43, 2.13, 31.57], [-5.49, 0.71, 31.57], [-5.49, 2.13, 29.61], [-3.43, 0.71, 29.61], [-3.43, 2.13, 27.64], [-5.49, 0.71, 27.64], [-5.49, 2.13, 25.66], [-3.43, 0.71, 25.68], [-3.43, 2.1, 23.69], [-5.48, 0.71, 23.68], [-5.51, 2.2, 21.66], [-3.42, 0.73, 21.69], [-7.54, -0.72, 31.57], [-1.38, 0.71, 31.57], [-1.38, 2.13, 29.61], [-7.54, -2.14, 29.61], [-7.54, -0.72, 27.64], [-1.38, 0.71, 27.64], [-1.38, 2.13, 25.66], [-7.54, -2.14, 25.66], [-7.54, -0.73, 23.67], [-1.38, 0.71, 23.67], [-1.37, 2.23, 21.66], [-7.6, -2.14, 21.72]], "largest_force_eV_per_A": 0.079}, "run_times": ["structure search with the learned potential PET-MAD and D3 (88 atoms): 62 s on 16 vCPUs (AMD EPYC).", "r²SCAN+rVV10 relaxation of a slab in our DFT code, 5 runs (40 to 88 atoms): 43 to 4,495 s each on 16 vCPUs (AMD EPYC, Intel Xeon).", "r²SCAN+rVV10 single point of a slab in our DFT code, 4 runs (40 to 88 atoms): 13 to 520 s each on 16 vCPUs (AMD EPYC, Intel Xeon).", "r²SCAN+rVV10 single point of a slab in our DFT code (88 atoms): 13,300 s on 16 vCPUs (Intel Xeon)."]}